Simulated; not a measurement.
{"formula": "SrSnSi3O9", "space_group": "P-6c2", "property": "point defect", "of": {"defect": "Al on Sn's site"}, "method": {"name": "r²SCAN supercell at one k-point, searched from several starting structures in PBEsol, relaxed in VASP, given its energies by single points in our DFT code, corrected for its size, and set against HSE06's band edges", "program": "VASP 6.6.1 for the supercells' structures, with our DFT code for their energies, our DFT code for the band edges and the permittivity, and pydefect 0.10.1 for the correction", "known_error": "Twenty-four acceptors' levels were 0.26 eV from measured ones on average, and mostly too deep, and localised holes were up to 0.8 eV too deep; formation energies were 0.5 eV off for Schottky and Frenkel pairs, nearly all in halides, and a like calculation of neutral oxygen vacancies was 0.8 eV off. All those tests but the oxygen vacancies' had VASP's energies for the supercells, and not our DFT code's. The cells weren't relaxed again in our DFT code, which would usually change the energies only slightly. A capture's relaxation and emission peak are more sensitive to that."}, "notes": ["Charges from +1 to −1 were calculated, in a supercell of 84 atoms whose images lie 9.9 Å apart. There, at one mean-value k-point, away from Γ, VASP relaxed nine defect structures with PBEsol, and then, with r²SCAN, the best at each charge that the defect held. A relaxation stops, often at its first step in the second functional, once it is predicted to gain under 4 meV more in the first or 8 meV in the second, and that gain is counted. One that runs out of steps may have up to 50 meV left. The size correction (after Kumagai and Oba) uses a static permittivity of 7.2 to 7.6 by axis.", "The remaining notes are on the crystal's structure and ground state.", "The gap in r²SCAN is typically 20 to 30% too narrow, by our tests."], "caution": "Some of these results are doubtful; see the notes after them.", "structure": {"cell": {"a": 6.614, "c": 9.902}, "sites": [["Sr", "2a", 0, 0, 0], ["Sn", "2c", "1/3", "2/3", 0], ["Si", "6k", 0.4379, 0.0497, 0.25], ["O", "6k", 0.4157, 0.2852, 0.25], ["O", "12l", 0.0873, 0.3969, 0.1135]], "relaxed_in": "r²SCAN", "starting_structure": "a guess, made by putting other elements into another crystal's structure, and relaxing or resizing it with learned potentials"}, "values": {"host_band_gap_eV": 5.73, "stable_charges": [0, -1], "further_charges_may_be_stable": true, "transition_levels": [{"charges": "0/-1", "above_valence_band_eV": 1.9, "below_conduction_band_eV": 3.83, "kind": "hole localised at the defect"}], "formation_energy_with_fermi_level_at_valence_band_top_eV": {"0": 1.76, "-1": 3.65}, "formation_energy_with_fermi_level_in_mid_gap_eV": 0.79, "growth_for_these_energies": {"favours_the_defect": "most", "chemical_potentials_from_elements_at_0_K_eV": {"Al": -6.83, "Sn": -3.53}, "in_equilibrium_with": ["O₂ gas at 1000 K and 1 bar", "solid SiO₂ from the Materials Project", "solid SrSiO₃ from the Materials Project", "solid SrAl₂Si₂O₈ from the Materials Project"]}, "unpaired_electrons": {"0": 1, "-1": 0}, "capture_of_a_carrier": {"charge_before": 0, "captures": "electron", "zero_phonon_line_eV": 3.83, "relaxation_energy_eV": 1.43, "mean_phonon_energy_meV": 80, "huang_rhys_factor": 17.8, "classical_barrier_to_nonradiative_capture_eV": 1.0, "emission_peak_if_radiative_eV": 2.4, "emission_width_at_300_K_eV": 0.84}}, "ground_state": {"method": "r²SCAN", "program": "our DFT code", "energy_above_hull_meV_per_atom": 0, "magnetic_order": "none"}, "notes_on_the_results": {"notes": ["Aligned by the mean electrostatic potential, HSE06's valence-band top lies 0.86 eV below r²SCAN's, and its conduction-band bottom 0.28 eV above r²SCAN's, whose gap is 4.59 eV with the supercell's settings. These values leave out spin–orbit coupling, which hardly changes the ground state's gap. Unless it is said below, a deep level stays put while those edges move, so its depth changes by that edge's shift.", "The formation energies and levels are from single points in our DFT code with r²SCAN, at the same k-point, on the structures that VASP relaxed: the perfect cell's and the defect's at charges of +1, 0 and −1, and also as the trapped hole distorts it. The elements' energies are our DFT code's too, as the chemical potentials are. The structures, the spins, the orbitals that decide which states count and the relaxation that follows a capture are VASP's. So are r²SCAN's own gap and band edges above, and the energy by which the perfect crystal traps a carrier, which therefore compares only roughly with the energies here.", "At the level (0/−1) the hole is localised on a single O (one with 1 Al, 1 Si and 1 Sr neighbours). Its energy is taken from the orbital that it empties, in the distorted cell with that orbital filled, since r²SCAN would spread it out, and moves with the valence-band top from r²SCAN to HSE06. It isn't known whether the defect can turn positive, since no starting structure put a second hole into the first one's distortion.", "At a charge of −1, it has 6 O at 1.92 Å, where Sn had 6 O at 2.05 Å. At a charge of 0 the defect has the localised hole. 80% of its orbital is on one O. The O's bond to Si, of 1.60 Å, lengthens by 0.08 Å, its bond to Al, of 1.92 Å, lengthens by 0.19 Å, and its bond to Sr, of 2.57 Å, lengthens by 0.27 Å.", "At a charge of 0 the defect can capture an electron from the conduction-band bottom, which frees 3.83 eV. The atoms then move, by 3.0 amu^½ Å in mass-weighted distance, and give 1.43 eV to phonons, so the emission peaks at 2.40 eV. Of that relaxation, 0.43 eV is the correction for the cell's size, mostly for the ions' polarisation beyond it. The motion and its forces are only those within the cell. By the forces that set off that motion, the phonons' mean energy is 80 meV, and so the Huang–Rhys factor is 18. That makes the band 0.80 eV wide at half its height in the cold, and 0.84 eV at 300 K. The two states' parabolas cross 1.0 eV up, which is the classical barrier to capture without light. Any error in HSE06's gap passes into these energies. Stiff modes rule the phonons' mean energy, so the Huang–Rhys factor is a lower bound. The electron is taken from its band's edge, though by this method it first traps itself in this crystal, by 0.42 eV, which would lower the zero-phonon line by as much. In our tests in GaN, this method's emission peaks were 0.15 to 0.9 eV too low.", "At a charge of +1, r²SCAN's own state would be stable. It is left out, since this method can't put a further hole's energy on the same footing as the trapped first one's, so the defect may well turn positive.", "These further numbers aren't settled. A state at a charge of +1 isn't counted, since this method can't put a further, loosely held hole on the same footing as the trapped first one. If it is counted, then by r²SCAN's own states, at +1, 0 and −1, without the trapped one, (+1/0) lies 0.81 eV above the valence-band top.", "By this method a hole also traps itself in the perfect crystal, by 0.76 eV, so no more than the rest of its depth binds it to the defect.", "O₂ is taken as no richer than at 1000 K and 1 bar, and all else is at 0 K. With the Fermi level less than 2.08 eV below the conduction-band bottom its energy is below zero, so it would form until it had pushed the Fermi level back.", "Only the nearest neighbours are listed, so longer bonds may be left out. HSE06 often makes so wide a gap too narrow, by a few tenths of an eV or, in the widest, by over 2 eV, so levels may lie further from one edge or both than is given, and one just inside the true gap may be missed. The edges' error also passes into the formation energies of charged states, and of those with a shallow or localised carrier."]}, "run_times": {"this_property": ["Our DFT code, r²SCAN single point (28 atoms, 48 k-points): 28 s on 4 vCPUs (Intel Xeon).", "Our DFT code, HSE06 single point with band energies (28 atoms, 18 k-points, bands at 1 k-point): 35 s on 16 vCPUs (AMD EPYC).", "Our DFT code, r²SCAN single point with band energies (28 atoms, 75 k-points, bands at 4 k-points): 21 s on 4 vCPUs (Intel Xeon).", "Our DFT code, r²SCAN DFPT Γ-point phonons, permittivity and Born charges with their ground state (28 atoms, 48 k-points, further k-points of its own for the field's response): 81 s on 16 vCPUs (AMD EPYC).", "pydefect, finite-size charge corrections, 15 runs: 2 to 5 s each on 4 vCPUs (AMD EPYC), summing to 45 s.", "Our DFT code, r²SCAN single point, 5 runs (84 atoms, 1 k-point): from 28 s (charged cell) to 71 s on 4 vCPUs (Intel Xeon), summing to 4.4 min.", "Our DFT code, r²SCAN single point with band energies (28 atoms, 75 k-points, bands at 13 k-points): 74 s on 4 vCPUs (Intel Xeon).", "Its runs, timed or not, include those on the perfect crystal, and any on an element, but not those behind its hull of competing phases."]}}